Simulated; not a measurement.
{"formula": "Cu2InBSe4", "space_group": "I-4", "property": "point defect", "of": {"defect": "Cu on In's site"}, "method": {"name": "r²SCAN supercell at one k-point, searched from several starting structures in PBEsol, corrected for its size, and set against HSE06's band edges", "program": "VASP 6.6.1, with our DFT code for the band edges and the permittivity, and pydefect 0.10.1 for the correction"}, "notes": ["Each charge's spin was chosen at a k-point that splits degenerate levels, and in PBEsol unless another came close there, so a higher one may be the true one. Only the nearest neighbours are listed, so longer bonds may be left out.", "The remaining notes are on the crystal's structure and ground state.", "r²SCAN puts Cu's and Ag's filled d levels too high, so such a compound's gap is typically 0.6 to 1.1 eV too narrow, and can close."], "caution": "Some of these results are doubtful; see the notes after them.", "structure": {"cell": {"a": 5.515, "c": 10.827}, "sites": [["Cu", "2a", 0, 0, 0], ["Cu", "2c", 0, 0.5, 0.25], ["In", "2b", 0, 0, 0.5], ["B", "2d", 0, 0.5, 0.75], ["Se", "8g", 0.2059, 0.2615, 0.8579]], "relaxed_in": "r²SCAN", "starting_structure": "a calculated one from the Open Quantum Materials Database"}, "values": {"stable_charges": null, "transition_levels": null, "formation_energy_with_fermi_level_at_valence_band_top_eV": null, "formation_energy_with_fermi_level_in_mid_gap_eV": null}, "ground_state": {"method": "r²SCAN", "program": "our DFT code", "energy_above_hull_meV_per_atom": 51, "magnetic_order": "none"}, "notes_on_the_results": {"notes": ["Charges from +2 to −4 were calculated, in a supercell of 48 atoms whose images lie 10.3 Å apart. There, at one mean-value k-point, away from Γ, VASP relaxed 21 defect structures with PBEsol, and then, with r²SCAN, the best at each charge that the defect held. A relaxation stops, often at its first step in the second functional, once it is predicted to gain under 4 meV more in the first or 8 meV in the second, and that gain is counted. One that runs out of steps may have up to 50 meV left. The size correction (after Kumagai and Oba) uses a static permittivity of 11.8.", "The band edges are HSE06's, by our DFT code, 1.7 eV apart. Aligned by the mean electrostatic potential, HSE06's valence-band top lies 0.55 eV below r²SCAN's, and its conduction-band bottom 0.18 eV above r²SCAN's, whose gap is 0.98 eV with the supercell's settings. Unless it is said below, a deep level stays put while those edges move, so its depth changes by that edge's shift.", "The defect's levels aren't settled, since at a charge of −4 the whole cell rearranged. Started from the same rearrangement, the perfect supercell gains nothing that matters in PBEsol, so the rearrangement is the defect's own, and reaches too far for this cell.", "The study goes on without counting those runs of the defect, so none of the numbers below is settled. That leaves no calculated state at a charge of −4, though one there may be stable. It may lie far lower, so any formation energy below may be far too high, and any charge beyond those that were calculated is a guess. As the Fermi level rises through the gap, the defect's charge goes from 0 to −1, then −2. (0/−1) lies 0.18 eV above the valence-band top and 1.54 eV below the conduction-band bottom. (−1/−2) lies 1.27 eV above the valence-band top and 0.45 eV below the conduction-band bottom. At a charge of 0 the hole has a wide orbital made of the band's own states, so that hole's energy is counted from the valence-band top, and moves with it from r²SCAN to HSE06. But one of the defect's orbitals is on the border between those that move with their band edge and those that don't, which leaves its acceptor level (between 0.18 and 0.73 eV above the valence-band top) unsettled.", "At a charge of −2, it has 4 Se at 2.43 Å, where In had 4 Se at 2.59 Å. At a charge of −1, with one unpaired electron and 37% of the atoms' spin on one Cu and two Se, it has 4 Se at 2.43 Å, where In had 4 Se at 2.59 Å. At a charge of 0, with two unpaired electrons, it has 4 Se at 2.44 Å, where In had 4 Se at 2.59 Å.", "Formation energy, not settled: −0.29 eV with the Fermi level in mid-gap (0.39 eV at the valence-band top and −1.59 eV at the conduction-band bottom), under the conditions of growth that favour the defect most, with chemical potentials, counted from the elements at 0 K, of −0.13 eV for Cu and −1.50 eV for In, in equilibrium with solid BSe from our own calculations, solid Cu₂InSe₃ from OQMD and solid Cu₃BSe₄ from Alexandria. Under the conditions that favour it least, it costs 0.05 eV more. Where the energy is below zero, the defect would form until it had moved the Fermi level. These energies put the crystal 51 meV per atom above its competing phases of other formulas, so it is taken as level with them, which narrows the chemical potentials' range or fixes them.", "At a charge of −2 the defect can capture a hole from the valence-band top, which frees 1.27 eV. Its luminescence isn't settled, since its levels aren't, so these numbers are only for information. The atoms then move, by 1.0 amu^½ Å in mass-weighted distance, and give 0.07 eV to phonons, so the emission peaks at 1.20 eV. Of that relaxation, 0.04 eV is the correction for the cell's size, mostly for the ions' polarisation beyond it. The motion and its forces are only those within the cell. They relax too little within the cell for the phonons' energy to be told from noise, but by a classical estimate the band is 0.14 eV wide at half its height at 300 K. As it came, that energy is 37 meV, for a Huang–Rhys factor of 1.8, which is only for information. The two states' parabolas cross 5.3 eV up, which is the classical barrier to capture without light. Any error in HSE06's gap passes into these energies.", "At a charge of −4 at least one starting structure didn't settle, or rearranged the whole cell, and is left out. Where Cu has a partly filled d or f shell, its levels are less sure, since r²SCAN misplaces such a shell.", "These further numbers aren't settled. A state at a charge of −4 isn't counted, since the whole cell rearranged. If it is counted, then by r²SCAN's own states, at +1, 0, −1, −2 and −4, the uncounted state at a charge of −4 misses being stable by 1.66 eV."], "on_the_method": {"known_error": "This sort of defect wasn't checked systematically, but donors' levels deeper than 0.1 eV were 0.4 eV from measured ones on average, and anion vacancies' 0.6 eV; formation energies were 0.5 eV off for Schottky and Frenkel pairs, nearly all in halides, and a like calculation of neutral oxygen vacancies was 0.8 eV off."}}, "run_times": {"this_property": ["Our DFT code, r²SCAN single point (8 atoms, 4×4×4 k-mesh): 8 s on 4 vCPUs (AMD EPYC).", "Our DFT code, HSE06 single point with band energies (8 atoms, 5×5×5 k-mesh, bands at 2 k-points): 72 s on 16 vCPUs (AMD EPYC).", "Our DFT code, r²SCAN single point with band energies (8 atoms, 128 k-points, bands at 4 k-points): 11 s on 4 vCPUs (AMD EPYC).", "Our DFT code, r²SCAN DFPT Γ-point phonons, permittivity and Born charges with their ground state (8 atoms, 128 k-points, 432-point k-mesh for the density and further k-points of its own for the field's response): 2.2 min on 16 vCPUs (AMD EPYC).", "pydefect, finite-size charge corrections, 23 runs: 2 to 3 s each on 4 vCPUs, summing to 54 s.", "Its runs, timed or not, include those on the perfect crystal, and any on an element, but not those behind its hull of competing phases."]}}